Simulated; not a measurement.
{"property": "capture of carriers at a defect's level", "host": "wurtzite ZnO", "formula": "ZnO", "space_group": "P6_3mc", "defect": "Sn on a site of Zn next to an interstitial H", "symbol": "Sn_Zn–H_i", "level": "(+3/+2)", "method": "Every value is calculated by DFT, and not measured, in our plane-wave PAW DFT code. Each is under its method's name: the screened hybrid HSE06; DD-r²SCAN, which is r²SCAN with a share of 1/ε∞ = 0.229 of unscreened exact exchange; the middle-range hybrid HISS; or plain r²SCAN, whose gap is too narrow. The cell has 140 sites, on r²SCAN's lattice, with one mean-value k-point and smooth cutoffs centred on 510 eV (HSE06 and HISS) and 540 eV (DD-r²SCAN and r²SCAN). Each charge's start came from a search of many sites, shapes and spins in r²SCAN and HSE06, on an earlier build. HSE06 relaxed those starts. To find two states that a downhill path joins, one charge's structure is then given the other charge and relaxed. Each method relaxed both states at those spins, and followed each along the line through the minima, with closed shells kept unpolarised. Lower electronic states were searched for at both minima's structures, and not at the other points. The points take a looser SCF tolerance than the default, which moved a test's energy by under 0.2 meV. Where the carrier leaves its orbital on the defect, the difference of the two curves is extended as a straight line. Levels have Kumagai and Oba's correction (Phys. Rev. B 89, 195205), and count from that method's own band edges. The ions beyond the cell are added, as a second vibration that a point charge displaces, to the relaxation energies, Huang–Rhys factors, light, barriers and cross-sections. Cross-sections follow Alkauskas, Yan and Van de Walle (Phys. Rev. B 90, 075202), on each method's anharmonic curves. All take HSE06's electron–phonon coupling with the bands within 26 meV of the edge, uncorrected for the cell's charge, and a point charge's Sommerfeld factor at HSE06's harmonic mean mass. That analysis is by our own code. There is no spin–orbit coupling, dispersion term, vibrational entropy or narrowing of the gap by vibrations.", "lab_check": {"result": "This kind missed most of the marks that were set before it was compared with measurements. Only its levels passed. The figures are HSE06's, mostly for Si, Ge and GaN, and no gate oxide or silicon nitride was checked.", "levels": "Passed in HSE06 and DD-r²SCAN, and missed in the other two. 55 of 57 were found, and missed by 0.13 eV on average (10% of the gap), and by up to 0.67. DD-r²SCAN's missed by 0.13, HISS's by 0.18 and r²SCAN's by 0.28. Differences within a host missed by 0.14 eV, which is 90% of their mean size, though those over 0.2 eV had the right sign in 93% of pairs. The only three in oxides (Ga₂O₃ and ZnO) were all about 0.4 eV too shallow (34 to 71% of their depth). HSE06's gaps of GaN and AlN are 8% too narrow, and the other hybrids' 5 to 16% too wide. Oxides' gaps may be further off.", "relaxation_energies": "Missed. 20 were too large by 0.17 eV on average (53% of the measured mean), as an offset and not a factor, and the other hybrids' were larger still. In GaN about 0.07 eV of that comes from how the measured ones are defined. Changes within a host were good to 28%, and those over 0.1 eV had the right sign in 96% of pairs. Ten phonon energies were 37% too low, largely as they leave out the ions beyond the cell.", "light": "Missed. All 16 energies were too low, by 0.45 eV on average (17%; DD-r²SCAN's missed by 12% and HISS's by 11%) and by up to 1.3 in ZnO, though changes over 0.2 eV within a host all had the right sign. Ten widths in GaN were within 11% on average, but their order was unreliable.", "cross_sections": "Missed badly. 30 of 44 got a value. The 16 that release under three times their relaxation energy were off by a median factor of 10, and by up to 10⁵. The other 14 were off by a median factor of about 6,000, and by up to 10¹⁰ or more, nearly all too low, as were all 7 at attractive centres.", "barriers": "Missed. The cross-sections' own had a value for only 11, which missed by 0.02 eV on average, or as much as their size. Of the 16 classical barriers on the curves, 8 were under 0.1 eV, and the rest were 0.12 to 2.3 eV. So a high barrier or a small cross-section here doesn't show that the real capture is slow."}, "known_error": "A random sample, of 69 levels of 25 defects, was repeated in HSE06 in a cell about twice as large, at one k-point. In gaps over 2 eV the levels moved by 0.3% of the gap on average, the relaxation energies by 1.5% of their mean and the barriers by 5% of theirs. In narrower gaps those were 1.3%, 7% and 27%, the last mostly in a few cases. Cross-sections typically moved under twofold, but at worst by over 10⁵ (in Ge). By the later, fuller set of those repeats, about one in nine distances between the minima, and one in seven Huang–Rhys factors, moved by 10% or more. Searching 26 crossings in all coordinates changed their barriers by about 20% of their mean, and lowered 5 by over 0.1 eV. In a small cell, VASP's HSE06 repeated 172 sums of the two relaxation energies to 0.3% of their mean in the wider gaps, and to 0.5% in the narrower. In one more it ended in another electronic state, and was 55% higher. A barrier that rests on an extended curve is rough. Searching 61 defects again, with three times the random moves, found a lower state at 7 of their 183 stable charges (4%).", "definitions": "Q is the mass-weighted distance along the straight line from the higher charge's minimum (x = 0) to the lower's (x = 1). A charge's relaxation energy is its energy at the other's structure above its own minimum. Its phonon energy is from the cell's curvature along Q about that minimum, and its Huang–Rhys factor counts the phonons in its relaxation. A barrier on the curves is the least classical energy at which the two states meet, with the carrier at its band's edge. Tunnelling or a crossing off the line can make a real activation energy far lower, and a repulsive centre's field adds to it. Marcus's is (released − λ)²/4λ, for the mean relaxation energy λ, where the two are within twofold. A capture is inverted if it releases more than the final charge's relaxation energy. Light's energies are vertical ones, between the level and that band's edge. They're given where they lie in the gap and both charges keep the carrier on the defect, and don't show that it glows. A width is at half height, for a Gaussian. It takes one vibration along the line for all those in the cell, and so is narrower than they would give wherever soft and stiff ones both take part. A cross-section is for direct capture by many phonons alone, into one final structure, and is the coefficient over √(3kT/m), with the density-of-states mass. It leaves out capture through excited or hydrogen-like states, other vibrations, Auger capture and light, so a real one can be far larger. The carrier is taken to be in its band, though many oxides trap holes by themselves. A host's atom between the sites, with an empty site beside it, has sometimes just swung aside by about 1 Å, with its bonds whole. A small v is a vacancy.", "notes_with_values_in_HSE06_unless_they_name_another_method": ["Some of these results are doubtful; see the notes after them."], "band_gap_eV": {"HSE06": 2.54, "DD-r²SCAN": 3.35, "HISS": 3.46, "r²SCAN": 1.26}, "level_above_valence_band_eV": {"HSE06": 1.66, "DD-r²SCAN": 2.1, "HISS": 2.28, "r²SCAN": 0.7}, "distance_between_the_minima_u½Å": {"HSE06": 6.51, "DD-r²SCAN": 6.63, "HISS": 6.59, "r²SCAN": 6.52}, "longest_move_of_an_atom_Å": {"HSE06": 1.42, "DD-r²SCAN": 1.41, "HISS": 1.41, "r²SCAN": 1.39}, "part_of_each_relaxation_energy_from_ions_beyond_the_cell_eV": 0.21, "states": [{"charge": 3, "net_spin_μB": 0, "structure_in_HSE06": "One Sn lies on a 4-fold site of Zn, with 4 O at 1.94 to 2.02 Å. One H lies between the sites, with 1 O at 0.97 Å. Those two atoms are 2.56 Å apart. Of the host's other atoms, these have drawn together: O–Zn from 3.23 to 2.20 Å. Of the host's other atoms, these have drawn apart: Zn–O from 1.98 to 2.99 Å.", "relaxation_energy_eV": {"HSE06": 2.05, "DD-r²SCAN": 2.23, "HISS": 2.36, "r²SCAN": 1.68}, "phonon_energy_meV": {"HSE06": 48, "DD-r²SCAN": 48, "HISS": 49, "r²SCAN": 46}, "Huang_Rhys_factor": {"HSE06": 41.0, "DD-r²SCAN": 45.0, "HISS": 47.0, "r²SCAN": 35.0}}, {"charge": 2, "net_spin_μB": 1, "structure_in_HSE06": "One Sn lies on a 4-fold site of Zn, with 4 O at 2.00 to 2.53 Å. One H lies between the sites, with 1 O at 0.98 Å. Those two atoms are 3.51 Å apart.", "relaxation_is_a_rough_one_from_an_extended_curve_in": "HSE06, DD-r²SCAN, HISS and r²SCAN", "relaxation_energy_eV": {"HSE06": 0.8, "DD-r²SCAN": 0.95, "HISS": 1.09, "r²SCAN": 0.61}, "phonon_energy_meV": {"HSE06": 42, "DD-r²SCAN": 42, "HISS": 43, "r²SCAN": 40}, "Huang_Rhys_factor": {"HSE06": 17.0, "DD-r²SCAN": 21.0, "HISS": 23.0, "r²SCAN": 13.0}}], "electron_capture": {"reaction": "Sn_Zn–H_i(+3) + e⁻ → Sn_Zn–H_i(+2)", "centre": "attractive", "energy_released_eV": {"HSE06": 0.88, "DD-r²SCAN": 1.25, "HISS": 1.18, "r²SCAN": 0.56}, "barrier_rests_on_an_extended_curve_in": "HSE06, DD-r²SCAN, HISS and r²SCAN", "barrier_on_the_curves_eV": {"HSE06": 0.01, "DD-r²SCAN": 0.07, "HISS": 0.01, "r²SCAN": 0.0}, "doubts_on_the_cross_section": "A value over 1.7e-13 cm² passes what s-wave scattering allows at 300 K, so it only shows that the capture is very fast.", "direct_multiphonon_cross_section_at_300_K_cm²": {"HSE06": 1.3e-11, "DD-r²SCAN": 2.8e-12, "HISS": 1.2e-11, "r²SCAN": 1.7e-11}, "its_range_among_the_hybrids_in_decades": 0.7, "in_HSE06": {"coupling_eV_per_u½Å": 0.088, "coupling_taken_at": "Sn_Zn–H_i(+2)", "Sommerfeld_factor_at_300_K": 27.0, "coefficient_at_300_K_cm³_per_s": 0.0003, "cross_section_cm²": {"150 K": 2.6e-11, "450 K": 8e-12}, "its_activation_energy_near_300_K_eV": -0.03}}, "hole_capture": {"reaction": "Sn_Zn–H_i(+2) + h⁺ → Sn_Zn–H_i(+3)", "centre": "repulsive", "energy_released_eV": {"HSE06": 1.66, "DD-r²SCAN": 2.1, "HISS": 2.28, "r²SCAN": 0.7}, "barrier_on_the_curves_eV": {"DD-r²SCAN": 0.01, "HISS": 0.0}, "doubts_on_the_cross_section": "In HSE06 the curves cross close to the minimum at which the coupling was taken, where a coupling that is linear in the move vanishes, so the cross-section may be off tenfold or more, mostly by being too small. A point charge overstates the repulsion of so heavy or weakly screened a carrier.", "direct_multiphonon_cross_section_at_300_K_cm²": {"HSE06": 4.3e-23, "r²SCAN": "under 1e-24"}, "in_HSE06": {"coupling_eV_per_u½Å": 0.017, "coupling_taken_at": "Sn_Zn–H_i(+2)", "Sommerfeld_factor_at_300_K": 7.1e-06, "coefficient_at_300_K_cm³_per_s": 3.9e-16, "cross_section_cm²": {"150 K": "under 1e-24", "450 K": 7e-22}, "its_activation_energy_near_300_K_eV": 0.2}}, "agreement_between_methods": {"the_level_lies": {"in the gap's upper half": "HSE06, DD-r²SCAN, HISS and r²SCAN"}, "the_lower_barrier_on_the_curves_is": {"the electron's": "HSE06 and r²SCAN", "the hole's": "DD-r²SCAN", "neither, within 0.05 eV or both too high": "HISS"}, "the_electron's_capture_is": {"inverted": "HSE06, DD-r²SCAN and HISS", "not inverted": "r²SCAN"}, "the_hole's_capture_is": {"not inverted": "HSE06, DD-r²SCAN, HISS and r²SCAN"}, "range_of_λ_among_the_hybrids_as_percent_of_its_mean": 19}, "atoms_in_HSE06": {"orbital_that_takes_the_carrier": "By Löwdin's projections at x = 0.5 and one k-point, which can make like atoms differ, it has 38% on Sn1 (mostly s), 8% on O4 (mostly p), 8% on O3 (mostly p), 8% on O2 (mostly p) and 6% on O1 (mostly p), and 6% on the half of the atoms that is furthest from the defect.", "bonds_and_near_distances_that_change_most_Å_from_+3_to_+2": ["Zn1–O1 2.990 → 2.112", "O6–Zn1 2.204 → 2.923", "O1–Sn1 2.021 → 2.534", "Zn1–Zn5 2.706 → 3.042", "Zn4–Zn1 2.715 → 3.041", "Zn3–Zn1 2.725 → 3.041"], "columns": "atom | place at x = 0, in Å from the defect's middle | move to x = 1, in Å | moments at x = 0 and 1, in μB | Bader charges likewise", "nearest_atoms": ["Sn1 | -0.16 1.07 0.68 | -0.01 -0.13 -0.02 | 0.00 0.40 | 2.44 1.92", "H1 | 0.16 -1.07 -0.68 | -0.34 -1.34 0.31 | 0.00 0.01 | 0.59 0.58", "O1 | -0.12 -0.90 0.23 | -0.06 -0.57 -0.36 | 0.00 0.07 | -1.25 -1.30", "O2 | 1.46 1.92 0.06 | -0.02 0.04 0.02 | 0.00 0.10 | -1.27 -1.28", "O3 | -1.80 1.91 0.06 | 0.00 0.05 0.02 | 0.00 0.10 | -1.27 -1.28", "O4 | -0.18 0.98 2.63 | 0.00 0.05 0.04 | 0.00 0.11 | -1.28 -1.28", "Zn1 | -0.25 -0.87 -2.75 | 0.07 -0.05 0.59 | 0.00 0.01 | 1.26 1.30", "O5 | 1.41 -1.80 -2.51 | 0.07 -0.04 -0.06 | 0.00 0.00 | -1.30 -1.30", "Zn2 | 1.71 -2.00 0.87 | -0.06 0.06 -0.09 | 0.00 0.01 | 1.30 1.30", "Zn3 | 1.53 -1.86 -4.57 | -0.06 0.03 0.00 | 0.00 0.00 | 1.30 1.31", "O6 | -0.19 -0.86 -4.96 | 0.01 -0.01 -0.13 | 0.00 0.00 | -1.31 -1.30", "Zn4 | -0.18 1.11 -4.61 | 0.00 -0.11 0.09 | 0.00 0.00 | 1.30 1.31", "Zn5 | -1.93 -1.88 -4.62 | 0.10 0.06 0.06 | 0.00 0.00 | 1.30 1.31"]}, "curves_in_HSE06": {"columns": "x | Q in u½Å | the cell's energy in eV above its own minimum, of Sn_Zn–H_i(+3) | of Sn_Zn–H_i(+2). Brackets mark a point that the curve leaves out, as one charge's electrons are changing their state there or before it, and a dash one that wasn't obtained.", "points": ["-0.46 | -2.99 | 2.591 | (3.061)", "-0.33 | -2.17 | 1.389 | (1.868)", "-0.22 | -1.41 | 0.596 | (1.060)", "-0.11 | -0.71 | 0.152 | (0.581)", "0.00 | 0.00 | 0.000 | (0.370)", "0.10 | 0.65 | 0.122 | (0.407)", "0.20 | 1.30 | 0.452 | (0.613)", "0.30 | 1.95 | 0.902 | 0.888", "0.40 | 2.60 | 1.346 | 1.105", "0.50 | 3.25 | 1.668 | 1.156", "0.60 | 3.91 | 1.813 | 1.003", "0.70 | 4.56 | 1.809 | 0.700", "0.80 | 5.21 | 1.748 | 0.359", "0.90 | 5.86 | 1.734 | 0.097", "1.00 | 6.51 | 1.845 | 0.000", "1.12 | 7.30 | 2.195 | 0.150", "1.24 | 8.09 | 2.775 | 0.585", "1.38 | 9.01 | 3.666 | 1.364", "1.55 | 10.08 | 4.934 | 2.551"]}, "host_crystal": {"primitive_cell_Å": ["3.2354 0.0000 0.0000", "-1.6177 2.8020 0.0000", "0.0000 0.0000 5.2115"], "supercell_matrix": [[2, 4, -1], [1, -3, -1], [-4, -3, -1]], "nearest_image_Å": 12.4, "means_over_directions_in_r²SCAN": {"optical_permittivity": 4.36, "static_permittivity": 9.08, "mean_longitudinal_optical_phonon_meV": 70}, "masses_of_one_band_and_valley_in_HSE06": {"electron": {"density_of_states": 0.25, "harmonic_mean": 0.25}, "hole": {"density_of_states": 1.7, "harmonic_mean": 0.7}}}, "notes_on_the_results": {"notes_with_values_in_HSE06_unless_they_name_another_method": ["This Sn_Zn–H_i(+3) lies 0.37 eV above the lowest that was found at that charge, and so is metastable. The level between the two charges' lowest states is at 2.03 eV from the valence band's edge.", "Sn_Zn–H_i(+2) is never the lowest charge (a negative U), by at least 0.56 eV: +3 and +1 are equal at 1.47 eV from the valence band's edge.", "In the search for starts this pair at +3 and +2 lay above its separated parts at every Fermi level, so there it isn't bound, and would last only while they can't move.", "In HSE06, DD-r²SCAN, HISS and r²SCAN a curve has a hump between the minima, so the straight line is a poor path, and its barriers, phonon energies and cross-sections may be far off."]}, "run_times": ["HSE06 relaxation and search for lower electronic states in our DFT code, 4 runs (141 atoms): 24 to 34 s each on one H100.", "HSE06 in our DFT code: both charges' relaxations, the points of both curves, and the searches for lower electronic states (141 atoms): 253 s on one H100.", "HSE06 relaxation of the perfect supercell, and band edges in the primitive cell, in our DFT code (140 atoms): 13 s on one H200.", "HSE06 electron–phonon couplings with the band edges in our DFT code (141 atoms): 107 s on one H100.", "DD-r²SCAN in our DFT code: both charges' relaxations, the points of both curves, and the searches for lower electronic states (141 atoms): 242 s on one H100.", "DD-r²SCAN relaxation of the perfect supercell, and band edges in the primitive cell, in our DFT code (140 atoms): 17 s on one H200.", "HISS in our DFT code: both charges' relaxations, the points of both curves, and the searches for lower electronic states (141 atoms): 290 s on one H100.", "HISS relaxation of the perfect supercell, and band edges in the primitive cell, in our DFT code (140 atoms): 26 s on one H200.", "r²SCAN in our DFT code: both charges' relaxations, the points of both curves, and the searches for lower electronic states (141 atoms): 840 s on 32 vCPUs (Intel Xeon 6975P-C).", "r²SCAN relaxation of the perfect supercell, and band edges in the primitive cell, in our DFT code (140 atoms): 12 s on 32 vCPUs (AMD EPYC)."]}